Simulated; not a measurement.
{"formula": "BaCo2(PO4)2·H2O", "space_group": "C2", "property": "spontaneous polarisation and its reversal", "method": {"name": "r²SCAN+U (U = 2.3 eV on Co), with a search for a non-polar structure from which the Berry phase could be followed, at 0 K", "program": "The DFT code, with our own scripts for that search", "known_error": "The error of these figures isn't known, since our tests against measurement counted no such run."}, "notes": ["References were sought only in the cell of the crystal's magnetic order. An antipolar order that needs a larger cell wasn't tried, and could lie far lower, even below the crystal.", "The remaining notes are on the crystal's structure and ground state.", "In our tests on oxides, the gap in r²SCAN with a U missed measured ones by 0.5 eV on average, and was about as often too wide as too narrow.", "r²SCAN+U can choose the wrong magnetic order, or give one to a crystal that really has none."], "caution": "Some of these results are doubtful; see the notes after them.", "values": {"spontaneous_polarisation_μC_per_cm2": null, "switching_barrier_upper_bound_meV_per_atom": null, "polar_well_depth_upper_bound_meV_per_atom": null, "ideal_switching_field_upper_bound_MV_per_cm": null, "reference_energy_above_the_crystal_meV_per_atom": null, "reference_structure": {"space_group": "P-1", "cell": {"a": 5.266, "b": 5.343, "c": 9.032, "alpha": 100.9, "beta": 90.88, "gamma": 119.07}, "sites": [["Ba", "1a", 0, 0, 0], ["Co", "2i", 0.4264, 0.8087, 0.2931], ["H", "2i", 0.3556, 0.71, 0.5428], ["P", "2i", 0.2636, 0.5643, 0.7551], ["O", "1f", 0.5, 0, 0.5], ["O", "2i", 0.0331, 0.4813, 0.1972], ["O", "2i", 0.2599, 0.5131, 0.5804], ["O", "2i", 0.3279, 0.3429, 0.81], ["O", "2i", 0.4992, 0.1174, 0.1717]]}}, "structure": {"cell": {"a": 9.245, "b": 4.891, "c": 8.328, "beta": 91.85}, "sites": [["Ba", "2a", 0, 0, 0], ["Co", "4c", 0.1675, 0.4405, 0.6475], ["H", "4c", 0.0592, 0.0552, 0.4339], ["P", "4c", 0.1544, 0.5079, 0.2613], ["O", "2b", 0, 0.1713, 0.5], ["O", "4c", 0.0058, 0.5589, 0.7908], ["O", "4c", 0.1794, 0.1986, 0.2546], ["O", "4c", 0.1829, 0.6327, 0.4319], ["O", "4c", 0.2444, 0.1678, 0.8466]], "relaxed_in": "r²SCAN+U (U = 2.3 eV on Co)", "starting_structure": "a calculated one from the Materials Project"}, "ground_state": {"method": "r²SCAN+U", "program": "dft", "energy_above_hull_meV_per_atom": 6, "magnetic_order": "antiferromagnetic"}, "notes_on_the_results": {"notes": ["Those differ slightly, which adds to the error of any difference between the runs, and can by itself fail a check.", "No polarisation or barrier is given. The reference is a non-polar structure halfway to the reversed crystal, but the moments change on the way to it. Each atom is taken straight to a nearby place of its kind in the reversed copy, so routes on which a group turns far, and most on which layers slide, aren't tried.", "Relaxed with its symmetry held, the reference came out 90.7 meV per atom above the crystal. It is given with its own axes, origin and order of sites.", "Another reference, in space group C2/m, lies 94.6 meV per atom above the crystal. It gives no polarisation, since a point on the way to it couldn't be calculated.", "Another reference, in space group C2/m, lies 331 meV per atom above the crystal. It gives no polarisation, since a point on the way to it couldn't be calculated.", "With a U this crystal's electrons have several states, which weren't searched again in the reference. That could therefore lie lower, so its energy, the well's depth and the field aren't given as values. Where a reference slides back into the crystal, it is relaxed again from a symmetric filling of the orbitals, which can leave it tens of meV per atom too high."]}, "run_times": {"this_property": ["r²SCAN+U relaxation, 11 runs (32 atoms, spin-polarised): from 20 s (36 k-points, 2 steps) to 5.6 min (36 k-points, 17 steps) on 16 vCPUs, summing to 20 min.", "r²SCAN+U single point, 4 runs (32 atoms, spin-polarised): from 17 s (120 k-points) to 93 s (128 k-points) on 16 vCPUs, summing to 3.8 min.", "r²SCAN+U single point with band energies, 5 runs (32 atoms, spin-polarised): from 27 s (120 k-points, bands at 61 k-points) to 91 s (96 k-points, bands at 68 k-points) on 16 vCPUs, summing to 4.4 min.", "r²SCAN+U single point with Berry-phase polarisation, 9 runs (32 atoms, spin-polarised): from 38 s to 1.8 min (both of those: 75 k-points) on 16 vCPUs, summing to 9.5 min.", "r²SCAN+U single point with Berry-phase polarisation, 3 runs (32 atoms, spin-polarised): from 4.3 min (75 k-points) to 8.5 min (147 k-points) on 16 vCPUs, summing to 19 min.", "r²SCAN+U single point with band energies (32 atoms, 108 k-points, bands at 67 k-points, spin-polarised): 7.5 min on 16 vCPUs (Intel Xeon).", "r²SCAN+U single point with Berry-phase polarisation, with its SCF unconverged, 5 runs (32 atoms, spin-polarised): from 4.1 min (75 k-points) to 13 min (147 k-points) on 16 vCPUs, summing to 46 min.", "Together these used 29 vCPU-hours."]}}